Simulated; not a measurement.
{"formula": "MoNi6Pd", "space_group": "P4/mmm", "property": "plasma frequency and Fermi velocity", "method": {"name": "r²SCAN", "program": "The DFT code and BoltzTraP2 26.3.1", "known_error": "In our tests on 28 metals, its plasma frequencies missed the measured ones by 13% in the median and were mostly too high, most of all in the magnets Fe and FeSn, at 1.7 and 2.6 times the measured."}, "notes": ["BoltzTraP2 interpolated the bands from 3263 irreducible k-points. The sums over the Fermi surface are at 300 K, without spin–orbit coupling, averaged over magnetic domains. The plasma frequency is Drude's, unscreened. All electrons are taken to have one mean free path λ, which isn't calculated. Correlations that make electrons heavier are left out.", "These are the figures of the magnetic order that is given, and can change much with that order.", "The remaining notes are on the crystal's structure and ground state.", "r²SCAN can give a metal moments that are too large, or that the real one lacks, and can choose the wrong order."], "values": {"plasma_frequency_eV": 2.33, "rms_fermi_velocity_1e5_m_per_s": 2.06, "resistivity_times_mean_free_path_1e-16_ohm_m2": 20.7, "lowest_plasma_frequency_eV": 1.76, "highest_plasma_frequency_eV": 2.57, "resistivity_times_mean_free_path_along_best_axis_1e-16_ohm_m2": 17.9, "resistivity_times_mean_free_path_along_worst_axis_1e-16_ohm_m2": 30.3}, "structure": {"cell": {"a": 3.596, "c": 7.188}, "sites": [["Mo", "1a", 0, 0, 0], ["Ni", "1c", 0.5, 0.5, 0], ["Ni", "1d", 0.5, 0.5, 0.5], ["Ni", "4i", 0, 0.5, 0.241], ["Pd", "1b", 0, 0, 0.5]], "relaxed_in": "r²SCAN", "starting_structure": "a calculated one from the Alexandria database"}, "ground_state": {"method": "r²SCAN", "program": "dft", "energy_above_hull_meV_per_atom": 52, "magnetic_order": "antiferromagnetic"}, "notes_on_the_results": {"notes": ["The plasma frequency is 2.57 eV in the ab plane and 1.76 along c, with a root mean square of 2.33. On their own k-mesh, these sums have 0.57 states per eV and atom at the Fermi level.", "The resistivity times λ is 17.9 × 10⁻¹⁶ Ω m² in the ab plane and 30.3 along c, with a harmonic mean of 20.7."]}, "run_times": {"this_property": ["r²SCAN single point with band energies, 29 runs (16 atoms, 512 k-points, spin-polarised): from 43 s (bands at 79 k-points) to 88 s (bands at 272 k-points) on 16 vCPUs (AMD EPYC), summing to 32 min.", "BoltzTraP2, band interpolation and Boltzmann transport, 4 runs (16 atoms, 28 bands): from 6 s (195 irreducible k-points) to 15 s (1,302 irreducible k-points) on 4 vCPUs (AMD EPYC), summing to 37 s.", "BoltzTraP2, band interpolation and Boltzmann transport (16 atoms, 28 bands, 3,263 irreducible k-points): 54 s on 32 vCPUs (AMD EPYC).", "Together these used 9.0 vCPU-hours."]}}